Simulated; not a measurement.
{"formula": "C20H22N8Pd", "space_group": "P-1", "property": "electric field gradients and quadrupole couplings", "method": {"name": "r²SCAN+rVV10", "program": "dft", "known_error": "In our tests on 74 crystals, 83 quadrupole couplings of various elements lay typically 10% from the measured ones, and within 25% four times in five, though small ones can be far off."}, "notes": ["The gradients are for atoms at rest. Vzz is the tensor's principal value of largest size. A coupling is the size of eQVzz/h, for the isotope's tabulated quadrupole moment Q (Stone, IAEA, INDC(NDS)-0833, 2021). A site's number counts its element's sites in the structure's order.", "Our tests had no ²H, and no ¹⁴N in a molecule. Where water or a CH₃, NH₃ or NH₄ group turns, a measured coupling is an average, and can be far smaller.", "The remaining notes are on the crystal's structure and ground state.", "In a crystal of molecules, the gap in r²SCAN+rVV10 was typically 35 to 45% narrower than by G₀W₀ in our tests."], "caution": "Some of these results are doubtful; see the notes after them.", "structure": {"cell": {"a": 5.494, "b": 8.287, "c": 10.631, "alpha": 88.56, "beta": 78.82, "gamma": 75.45}, "sites": [["Pd", "1a", 0, 0, 0], ["C", "2i", 0.0063, 0.4078, 0.7404], ["C", "2i", 0.0426, 0.7339, 0.199], ["C", "2i", 0.1647, 0.4894, 0.7863], ["C", "2i", 0.2153, 0.285, 0.9478], ["C", "2i", 0.2722, 0.427, 0.8905], ["C", "2i", 0.3039, 0.2089, 0.0594], ["C", "2i", 0.3218, 0.7536, 0.4779], ["C", "2i", 0.3866, 0.8859, 0.6761], ["C", "2i", 0.4638, 0.128, 0.2198], ["C", "2i", 0.4945, 0.2454, 0.432], ["N", "2i", 0.0591, 0.2066, 0.9025], ["N", "2i", 0.2241, 0.0733, 0.1018], ["N", "2i", 0.3255, 0.0198, 0.205], ["N", "2i", 0.4554, 0.2487, 0.1314], ["H", "2i", 0.0822, 0.5464, 0.3404], ["H", "2i", 0.1652, 0.8032, 0.2299], ["H", "2i", 0.1508, 0.7176, 0.5288], ["H", "2i", 0.2028, 0.6024, 0.743], ["H", "2i", 0.1929, 0.8754, 0.718], ["H", "2i", 0.2584, 0.8767, 0.4385], ["H", "2i", 0.3157, 0.2213, 0.485], ["H", "2i", 0.3659, 1.0106, 0.6367], ["H", "2i", 0.3945, 0.4901, 0.9276], ["H", "2i", 0.412, 0.6666, 0.397], ["H", "2i", 0.4415, 0.3684, 0.3901]], "relaxed_in": "r²SCAN+rVV10", "starting_structure": "a measured one from the Crystallography Open Database"}, "values": {"sites": {"Pd": {"Vzz_1e21_V_per_m2": null}, "C1": {"Vzz_1e21_V_per_m2": 2.67, "asymmetry": 0.1}, "C2": {"Vzz_1e21_V_per_m2": -3.27, "asymmetry": 0.97}, "C3": {"Vzz_1e21_V_per_m2": 3.86, "asymmetry": 0.06}, "C4": {"Vzz_1e21_V_per_m2": -2.54, "asymmetry": 0.84}, "C5": {"Vzz_1e21_V_per_m2": 2.93, "asymmetry": 0.24}, "C6": {"Vzz_1e21_V_per_m2": -1.12, "asymmetry": 0.1}, "C7": {"Vzz_1e21_V_per_m2": 0.52, "asymmetry": 0.54}, "C8": {"Vzz_1e21_V_per_m2": -0.73, "asymmetry": 0.64}, "C9": {"Vzz_1e21_V_per_m2": -1.74, "asymmetry": 0.69}, "C10": {"Vzz_1e21_V_per_m2": -0.54, "asymmetry": 0.96}, "N1": {"Vzz_1e21_V_per_m2": -3.69, "asymmetry": 0.3, "Vzz_axis": "at 55° to its shortest bond (to C)", "isotope": "14N", "quadrupole_coupling_size_MHz": 1.82, "highest_NQR_line_MHz": 1.5}, "N2": {"Vzz_1e21_V_per_m2": 4.85, "asymmetry": 0.23, "Vzz_axis": "at 21° to its shortest bond (to N)", "isotope": "14N", "quadrupole_coupling_size_MHz": 2.4, "highest_NQR_line_MHz": 1.94}, "N3": {"Vzz_1e21_V_per_m2": -8.36, "asymmetry": 0.68, "Vzz_axis": "at 38° to its shortest bond (to C)", "isotope": "14N", "quadrupole_coupling_size_MHz": 4.13, "highest_NQR_line_MHz": 3.81}, "N4": {"Vzz_1e21_V_per_m2": -7.33, "asymmetry": 0.15, "Vzz_axis": "at 51° to its shortest bond (to C)", "isotope": "14N", "quadrupole_coupling_size_MHz": 3.62, "highest_NQR_line_MHz": 2.86}, "H1": {"Vzz_1e21_V_per_m2": 2.93, "asymmetry": 0.07, "isotope": "2H", "quadrupole_coupling_size_MHz": 0.202, "highest_NQR_line_MHz": 0.155}, "H2": {"Vzz_1e21_V_per_m2": 2.55, "asymmetry": 0.09, "isotope": "2H", "quadrupole_coupling_size_MHz": 0.176, "highest_NQR_line_MHz": 0.136}, "H3": {"Vzz_1e21_V_per_m2": 2.79, "asymmetry": 0.03, "isotope": "2H", "quadrupole_coupling_size_MHz": 0.193, "highest_NQR_line_MHz": 0.146}, "H4": {"Vzz_1e21_V_per_m2": 2.88, "asymmetry": 0.03, "isotope": "2H", "quadrupole_coupling_size_MHz": 0.199, "highest_NQR_line_MHz": 0.151}, "H5": {"Vzz_1e21_V_per_m2": 2.68, "asymmetry": 0.03, "isotope": "2H", "quadrupole_coupling_size_MHz": 0.185, "highest_NQR_line_MHz": 0.14}, "H6": {"Vzz_1e21_V_per_m2": 2.74, "asymmetry": 0.04, "isotope": "2H", "quadrupole_coupling_size_MHz": 0.19, "highest_NQR_line_MHz": 0.144}, "H7": {"Vzz_1e21_V_per_m2": 2.73, "asymmetry": 0.01, "isotope": "2H", "quadrupole_coupling_size_MHz": 0.189, "highest_NQR_line_MHz": 0.142}, "H8": {"Vzz_1e21_V_per_m2": 2.76, "asymmetry": 0.03, "isotope": "2H", "quadrupole_coupling_size_MHz": 0.191, "highest_NQR_line_MHz": 0.144}, "H9": {"Vzz_1e21_V_per_m2": 2.85, "asymmetry": 0.04, "isotope": "2H", "quadrupole_coupling_size_MHz": 0.197, "highest_NQR_line_MHz": 0.149}, "H10": {"Vzz_1e21_V_per_m2": 2.82, "asymmetry": 0.03, "isotope": "2H", "quadrupole_coupling_size_MHz": 0.195, "highest_NQR_line_MHz": 0.147}, "H11": {"Vzz_1e21_V_per_m2": 2.75, "asymmetry": 0.0, "isotope": "2H", "quadrupole_coupling_size_MHz": 0.19, "highest_NQR_line_MHz": 0.143}}}, "ground_state": {"method": "r²SCAN+rVV10", "program": "dft", "energy_above_hull_meV_per_atom": 176, "magnetic_order": "none"}, "notes_on_the_results": {"notes": ["In 10²¹ V/m², Vzz comes out as −7.89 (asymmetry 0.92) at Pd. That isn't given as a value, since it's what is left of large parts that cancel, on which our codes have disagreed.", "By Löwdin's projections, N2's p orbital along the axis of Vzz holds 1.07 electrons, and the two across it 1.38 each on average; N3's p orbital along the axis of Vzz holds 1.54 electrons, and the two across it 1.13 each on average; N4's p orbital along the axis of Vzz holds 1.58 electrons, and the two across it 1.19 each on average. These counts move charge from anions to cations, so they compare only between sites with like neighbours, and to about 0.03 electron. In our tests such counts followed large changes of a gradient, but not always those of about 10%.", "Where the asymmetry is near 1, Vzz's sign and axis say little.", "The remaining notes are on the crystal's structure and ground state.", "Its volume ends 5% smaller than in the measured structure from which it began. The calculation leaves out thermal and zero-point expansion."]}, "run_times": {"this_property": ["r²SCAN+rVV10 single point with electric field gradients (51 atoms, 105 k-points): 20 s on 16 vCPUs (AMD EPYC).", "r²SCAN+rVV10 single point (51 atoms, 105 k-points): 39 s on 16 vCPUs (AMD EPYC).", "Together these used 16 vCPU-minutes."]}}